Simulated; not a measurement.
{"series": "Core levels after a step on α-cristobalite SiO₂(101) with 4.9 single silanols per nm²: first M(NMe₂)₄ binds at O–H and loses NMe₂ as HNMe₂; and in this step O₃ enters a C–H bond of the grafted group's NMe₂", "what_changes": "the central atom M", "about": "These values are gathered from the members' own records, and the series may have further members that aren't given here. A pair of members is compared in the methods that have both. The methods disagree on it if two put it in opposite orders, each by more than any stated margin, and it's otherwise too close to tell if one is within that margin. Signs are counted likewise. A percentage is null where the mean size is within the margin. Agreement between methods doesn't show that they're right.", "quantities": [{"quantity": "O 1s binding energy from the clean face's vacuum level, in eV", "methods_and_checks": ["Plane-wave PAW DFT in VASP 6.6.1, as the difference of total energies with and without a core hole, corrected on a surface for the hole's periodic images. Each functional takes the same structure, which r²SCAN+rVV10 in our DFT code relaxed, mostly from a learned potential's proposal. Each element's binding energies are tied to one measured line, so the functionals' agreement on their size shows little, and it's their changes between members that test them. The runs have a frozen core, and on our test molecules r²SCAN's 2p shifts of Al, Si, P and S were on average 6 to 7% larger than all-electron PySCF's, by up to 0.6 eV, and some metals' were off by as large a share or more. A small shift whose initial- and final-state parts nearly cancel can be off by a larger one. A member with unlike atoms of an element gives the sort that its note names. Unless the quantity names an element, that atom can be of another element from one member to the next, as the one that binds comes first. Outside metals each face has its own zero, its vacuum level, so a change of binding energy between faces includes that of their potentials, and spectra wouldn't show it as it stands. Members can differ in their site and coverage, and their own records have the known errors."], "members": [{"member": "Sn", "note": "1s of O in C6H18N3O3Sn, bonded to 2 O; its own record has a doubt; its sort is unchecked against measurements. Its energy was slow to settle, probably as electrons drifted into a level that the hole pulls down, so every functional's value may include some or all of that transfer.", "r²SCAN": 540.89, "HSE06": 541.09, "PBEsol": 540.97}, {"member": "Zr", "note": "1s of O in C6H18N3O3Zr, bonded to O and C; its own record has a doubt; its sort is unchecked against measurements. Its energy was slow to settle, probably as electrons drifted into a level that the hole pulls down, so every functional's value may include some or all of that transfer.", "HSE06": 539.02, "PBEsol": 538.89}]}, {"quantity": "N 1s binding energy from the clean face's vacuum level, in eV", "methods_and_checks": ["Plane-wave PAW DFT in VASP 6.6.1, as the difference of total energies with and without a core hole, corrected on a surface for the hole's periodic images. Each functional takes the same structure, which r²SCAN+rVV10 in our DFT code relaxed, mostly from a learned potential's proposal. Each element's binding energies are tied to one measured line, so the functionals' agreement on their size shows little, and it's their changes between members that test them. The runs have a frozen core, and on our test molecules r²SCAN's 2p shifts of Al, Si, P and S were on average 6 to 7% larger than all-electron PySCF's, by up to 0.6 eV, and some metals' were off by as large a share or more. A small shift whose initial- and final-state parts nearly cancel can be off by a larger one. A member with unlike atoms of an element gives the sort that its note names. Unless the quantity names an element, that atom can be of another element from one member to the next, as the one that binds comes first. Outside metals each face has its own zero, its vacuum level, so a change of binding energy between faces includes that of their potentials, and spectra wouldn't show it as it stands. Members can differ in their site and coverage, and their own records have the known errors."], "members": [{"member": "Sn", "note": "1s of N in C6H18N3O3Sn, bonded to 2 C and Sn; its sort is unchecked against measurements", "r²SCAN": 404.54, "HSE06": 404.62, "PBEsol": 404.7}, {"member": "Zr", "note": "1s of N in C6H18N3O3Zr, bonded to 2 C and Zr; its own record has a doubt; its sort is unchecked against measurements", "r²SCAN": 403.34, "HSE06": 403.38, "PBEsol": 403.49}], "agreement": {"margin": 0.1, "all methods": {"on_each_member's_sign": {"agree": 2, "disagree": 0}, "on_each_pair's_order": {"agree": 1, "disagree": 0}}, "HSE06 against r²SCAN": {"on_each_member's_sign": {"agree": 2, "disagree": 0}, "on_each_pair's_order": {"agree": 1, "disagree": 0}, "mean_difference": 0.06, "mean_absolute_difference_as_percent_of_the_mean_size": 0.0, "mean_absolute_difference_in_changes_between_members_as_percent_of_their_mean_size": 3.3}, "PBEsol against r²SCAN": {"on_each_member's_sign": {"agree": 2, "disagree": 0}, "on_each_pair's_order": {"agree": 1, "disagree": 0}, "mean_difference": 0.155, "mean_absolute_difference_as_percent_of_the_mean_size": 0.0, "mean_absolute_difference_in_changes_between_members_as_percent_of_their_mean_size": 0.8}}}, {"quantity": "C 1s binding energy from the clean face's vacuum level, in eV", "methods_and_checks": ["Plane-wave PAW DFT in VASP 6.6.1, as the difference of total energies with and without a core hole, corrected on a surface for the hole's periodic images. Each functional takes the same structure, which r²SCAN+rVV10 in our DFT code relaxed, mostly from a learned potential's proposal. Each element's binding energies are tied to one measured line, so the functionals' agreement on their size shows little, and it's their changes between members that test them. The runs have a frozen core, and on our test molecules r²SCAN's 2p shifts of Al, Si, P and S were on average 6 to 7% larger than all-electron PySCF's, by up to 0.6 eV, and some metals' were off by as large a share or more. A small shift whose initial- and final-state parts nearly cancel can be off by a larger one. A member with unlike atoms of an element gives the sort that its note names. Unless the quantity names an element, that atom can be of another element from one member to the next, as the one that binds comes first. Outside metals each face has its own zero, its vacuum level, so a change of binding energy between faces includes that of their potentials, and spectra wouldn't show it as it stands. Members can differ in their site and coverage, and their own records have the known errors."], "members": [{"member": "Sn", "note": "1s of C in C6H18N3O3Sn, bonded to 3 H and N; its sort is unchecked against measurements", "r²SCAN": 291.37, "HSE06": 291.41, "PBEsol": 291.29}, {"member": "Zr", "note": "1s of C in C6H18N3O3Zr, bonded to 3 H and N; its own record has a doubt; its sort is unchecked against measurements", "r²SCAN": 290.87, "HSE06": 290.89, "PBEsol": 290.83}], "agreement": {"margin": 0.1, "all methods": {"on_each_member's_sign": {"agree": 2, "disagree": 0}, "on_each_pair's_order": {"agree": 1, "disagree": 0}}, "HSE06 against r²SCAN": {"on_each_member's_sign": {"agree": 2, "disagree": 0}, "on_each_pair's_order": {"agree": 1, "disagree": 0}, "mean_difference": 0.03, "mean_absolute_difference_as_percent_of_the_mean_size": 0.0, "mean_absolute_difference_in_changes_between_members_as_percent_of_their_mean_size": 4.0}, "PBEsol against r²SCAN": {"on_each_member's_sign": {"agree": 2, "disagree": 0}, "on_each_pair's_order": {"agree": 1, "disagree": 0}, "mean_difference": -0.06, "mean_absolute_difference_as_percent_of_the_mean_size": 0.0, "mean_absolute_difference_in_changes_between_members_as_percent_of_their_mean_size": 8.0}}}, {"quantity": "shift from the substrate's own line, of a surface atom that the species has changed, in eV", "methods_and_checks": ["Plane-wave PAW DFT in VASP 6.6.1, as the difference of total energies with and without a core hole, corrected on a surface for the hole's periodic images. Each functional takes the same structure, which r²SCAN+rVV10 in our DFT code relaxed, mostly from a learned potential's proposal. Each element's binding energies are tied to one measured line, so the functionals' agreement on their size shows little, and it's their changes between members that test them. The runs have a frozen core, and on our test molecules r²SCAN's 2p shifts of Al, Si, P and S were on average 6 to 7% larger than all-electron PySCF's, by up to 0.6 eV, and some metals' were off by as large a share or more. A small shift whose initial- and final-state parts nearly cancel can be off by a larger one. A member with unlike atoms of an element gives the sort that its note names. Unless the quantity names an element, that atom can be of another element from one member to the next, as the one that binds comes first. Outside metals each face has its own zero, its vacuum level, so a change of binding energy between faces includes that of their potentials, and spectra wouldn't show it as it stands. Members can differ in their site and coverage, and their own records have the known errors."], "members": [{"member": "Sn", "note": "1s of surface O bonded to Si, and to Sn of the species; its sort is unchecked against measurements", "r²SCAN": -1.01, "HSE06": -1.02, "PBEsol": -0.99}, {"member": "Zr", "note": "1s of surface O bonded to Si, and to Zr of the species; its own record has a doubt; its sort is unchecked against measurements", "r²SCAN": -1.62, "HSE06": -1.61, "PBEsol": -1.56}], "agreement": {"margin": 0.1, "all methods": {"on_each_member's_sign": {"agree": 2, "disagree": 0}, "on_each_pair's_order": {"agree": 1, "disagree": 0}}, "HSE06 against r²SCAN": {"on_each_member's_sign": {"agree": 2, "disagree": 0}, "on_each_pair's_order": {"agree": 1, "disagree": 0}, "mean_difference": 0.0, "mean_absolute_difference_as_percent_of_the_mean_size": 0.8, "mean_absolute_difference_in_changes_between_members_as_percent_of_their_mean_size": 3.3}, "PBEsol against r²SCAN": {"on_each_member's_sign": {"agree": 2, "disagree": 0}, "on_each_pair's_order": {"agree": 1, "disagree": 0}, "mean_difference": 0.04, "mean_absolute_difference_as_percent_of_the_mean_size": 3.0, "mean_absolute_difference_in_changes_between_members_as_percent_of_their_mean_size": 6.6}}}]}